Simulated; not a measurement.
{"material": "amorphous SiO₂/largely crystalline HfO₂ with an oxide layer of 50% Dy and 50% Ti", "family": "dipole layers between amorphous silica and largely crystalline hafnia", "design": {"dopant": "Dy", "codopant": "Ti", "share": 50}, "added_cations_1e14_per_cm2": {"Dy": 3.63, "Ti": 3.63}, "method": "Learned potentials made this structure. NEP89 quenched the two films, and PET-MAD relaxed them, and then, with every mass set to 25 u, melted the middle of the stack at 5000 K, held it at 3200 K for 4.5 ps, cooled it to 1400 K in 9 ps and then to 100 K, and relaxed it. r²SCAN in our DFT code at 500 eV (PAW, Γ point, dipole correction) then relaxed it for up to 12 steps, towards 0.12 eV/Å. Atoms tagged 0 stayed where the potentials put them, and those tagged 2 moved as one body. The undoped stacks' and crystalline oxides' values were calculated beforehand in our DFT code, with the same PAW files. A threshold shift is the vacuum step of a blank, which is the same stack with a layer of HfO₂, less this stack's. The learned potential is poor for open 4f shells, so it melted Y in place of Dy, and only the DFT relaxation tells the two apart. There Dy is trivalent, with its 4f electrons held in the core, so their levels are left out of the gap.", "check_against_measurements": "This method missed its check: for six elements, differences between mean shifts were 0.32 V off, where 0.25 was allowed and predicting no change gives 0.44. That supports a large change's direction, and not its size. The other quantities are unchecked. Measured with Dy alone, in other stacks: about −0.25 V from a 1 nm cap, of which an unknown share reached the interface (Van Elshocht et al., Journal of Vacuum Science and Technology B 27, 209, 2009). Measured with Ti alone, in other stacks: about +0.25 V for 1 nm of its oxide (Maeng et al., Applied Physics Letters 96, 082905, 2010).", "limits": "There is no silicon channel, gate metal or fixed charge, and the layer was put at the interface by hand. The potentials have no explicit long-range electrostatics. PET-MAD's energies favour large dipoles more than r²SCAN's do, so it probably exaggerates differences between layers. The slab's free faces can set its gap. The melt's height is fixed by an assumed volume for each oxide, which the added thickness mostly repeats.", "note": "This is one small glass. Its step scatters from glass to glass by 0.6 to 1.2 V, depending on the layer, so only the mean of many is a prediction. A state's shares are as our DFT code divides it among the atoms, and another division would give other shares.", "caution": "Some of these results are doubtful; see the notes after them.", "zero_of_the_shifts": "The blank only adds HfO₂ to HfO₂, which should shift nothing, yet its vacuum step lies 0.26 ± 0.05 V from that of the stack with no layer, for an unknown cause. So the zero of these shifts is unsure by about that much, and those from the blank were mostly more negative than the measured ones. This layer's mean shift is negative from the blank and positive from the stack with no layer, so the calculation doesn't show which way it moves a threshold.", "threshold_shift_of_all_cells_V": {"mean": -0.219, "standard_error": 0.068, "cells": 127, "mean_from_the_stack_with_no_layer": 0.053}, "r2SCAN": {"vacuum_step_hafnia_less_silica_eV": -1.484, "slab_gap_eV": 3.332, "highest_filled_state_shares": {"O": 0.94, "Si": 0.0, "Hf": 0.06, "Ti": 0.0, "Dy": 0.0}, "lowest_empty_state_shares": {"O": 0.21, "Si": 0.01, "Hf": 0.02, "Ti": 0.76, "Dy": 0.0}, "threshold_shift_V": 0.394, "largest_force_left_eV_per_angstrom": 0.117, "dopants": {"Dy": {"effective_coordination_number": 5.12, "oxygen_bond_angstrom": 2.256, "share_of_its_oxygens_on_Si": 0.18, "share_of_its_oxygens_on_Hf": 0.59}, "Ti": {"effective_coordination_number": 4.1, "oxygen_bond_angstrom": 1.835, "share_of_its_oxygens_on_Si": 0.25, "share_of_its_oxygens_on_Hf": 0.5}}, "Si_O_Si_bridges": 44, "oxygens_on_one_Si": 8, "O_O_bonds": 0}, "structure_from_the_learned_potentials": {"cell_angstrom": [10.5, 10.5, 29.0], "elements": "O O O Si O O Si Si O O O O O O Si O O Si Si O O O Si O O Si Si Si Si O O O Si Si O O O O O O O O O Si O Si O O O O O O Si Si Si O Si O Si O Si O O Si O Si Si O O O O O O O Hf Hf O O O Hf O O O Hf O Hf Hf O O O O Hf O Hf O O Hf O Hf O Hf O O Hf O Hf O O O O O O Hf O O O O Hf Hf Hf O O O O O Hf O Hf O O O Hf Hf Hf O O Hf O Hf O O O O O O O O O Ti O Dy O O Ti Dy O Ti Dy O Dy O O Ti O O O", "tags": "0101010001001100011110011111000000101000011100110011001110000000111100112121111221111222211111112111122221221222211122112221111212112112212211211111111111111111111111", "positions_angstrom": [[1.491, 1.993, 8.771], [2.439, 3.97, 10.428], [9.067, 2.102, 5.266], [6.688, 1.846, 13.253], [9.126, 8.83, 7.423], [4.709, 7.862, 12.732], [10.117, 4.784, 8.147], [3.852, 3.66, 6.434], [1.049, 8.034, 7.49], [5.618, 8.382, 9.691], [8.272, 7.332, 5.423], [5.706, 0.946, 7.992], [7.302, 2.148, 9.728], [0.326, 10.197, 8.745], [5.2, 6.271, 7.049], [8.322, 10.027, 5.228], [3.523, 3.583, 7.995], [0.578, 0.967, 9.675], [2.134, 4.656, 11.872], [0.531, 4.737, 12.102], [7.55, 8.532, 11.56], [2.605, 4.09, 5.522], [10.39, 8.672, 8.426], [1.268, 0.355, 11.027], [9.09, 6.446, 11.683], [8.403, 2.285, 10.926], [6.467, 9.345, 10.629], [9.677, 4.997, 11.265], [1.323, 4.971, 5.897], [8.034, 4.657, 5.619], [4.728, 7.453, 6.043], [4.507, 6.543, 8.496], [7.152, 0.854, 8.744], [3.943, 8.838, 6.339], [3.172, 8.037, 10.426], [4.949, 4.838, 6.345], [10.128, 4.912, 9.716], [9.481, 3.463, 7.443], [6.614, 1.457, 5.547], [8.233, 0.871, 7.525], [0.058, 4.29, 5.157], [7.492, 10.078, 9.622], [2.67, 3.788, 13.144], [4.158, 7.985, 9.147], [1.112, 4.947, 7.525], [1.286, 8.006, 5.877], [9.786, 1.745, 10.27], [3.866, 1.842, 10.104], [4.82, 10.1, 5.912], [6.773, 6.34, 7.31], [8.582, 3.822, 11.439], [9.833, 8.034, 9.818], [9.26, 3.594, 5.826], [5.319, 1.043, 6.402], [2.843, 2.852, 9.298], [3.312, 0.958, 12.578], [4.495, 1.272, 11.507], [9.29, 6.03, 7.508], [9.034, 8.709, 5.799], [0.013, 8.662, 5.149], [8.076, 6.075, 6.426], [2.578, 8.879, 5.489], [1.52, 6.485, 5.4], [8.101, 0.973, 5.902], [0.901, 0.701, 14.018], [3.29, 7.652, 12.027], [9.124, 8.026, 11.303], [2.206, 8.592, 12.867], [3.565, 8.89, 7.918], [4.25, 2.17, 6.006], [5.493, 2.352, 12.218], [7.929, 1.434, 12.23], [6.963, 5.292, 23.144], [2.262, 6.089, 15.25], [4.25, 5.53, 23.244], [4.343, 8.143, 19.61], [1.381, 10.072, 16.575], [3.238, 8.79, 18.117], [5.079, 3.478, 19.874], [4.367, 1.627, 23.284], [8.274, 0.178, 23.286], [7.496, 7.732, 15.548], [4.08, 1.07, 17.505], [8.624, 2.24, 19.067], [0.963, 1.624, 17.989], [7.032, 7.22, 22.458], [1.468, 3.486, 21.675], [5.329, 7.242, 23.677], [0.048, 3.41, 23.264], [6.001, 0.034, 19.826], [6.234, 10.156, 16.375], [6.341, 6.766, 17.14], [1.009, 9.912, 19.77], [1.296, 3.608, 17.87], [8.275, 1.334, 20.954], [2.922, 6.689, 20.302], [9.625, 9.0, 23.079], [9.583, 5.075, 14.849], [9.786, 8.982, 19.665], [10.365, 7.122, 19.719], [3.804, 4.99, 19.516], [8.091, 7.978, 23.851], [8.378, 6.102, 21.313], [9.241, 5.029, 22.838], [5.758, 1.876, 21.851], [2.282, 0.125, 18.342], [2.781, 2.036, 22.202], [4.961, 5.317, 21.43], [4.151, 2.454, 15.142], [2.396, 4.942, 22.681], [3.045, 10.419, 23.443], [8.55, 8.933, 21.369], [6.452, 3.798, 21.696], [3.85, 10.026, 15.113], [3.401, 9.211, 21.123], [7.735, 3.877, 20.102], [10.324, 6.689, 23.324], [4.24, 8.856, 22.914], [7.123, 10.109, 18.116], [4.94, 1.638, 19.254], [4.698, 3.577, 23.759], [5.558, 10.437, 23.404], [8.086, 3.217, 22.742], [1.369, 2.782, 15.71], [9.147, 10.224, 15.672], [9.178, 5.46, 19.482], [2.109, 3.869, 19.79], [9.452, 1.721, 22.621], [6.077, 0.543, 14.039], [0.273, 0.272, 23.231], [8.008, 5.756, 17.88], [2.515, 2.073, 14.062], [6.894, 0.037, 21.778], [0.11, 1.122, 16.11], [8.958, 0.235, 18.798], [2.944, 7.27, 23.14], [1.754, 0.14, 21.71], [3.168, 0.987, 19.947], [1.36, 6.747, 21.932], [5.865, 8.691, 21.511], [0.427, 1.747, 21.172], [0.134, 5.069, 21.299], [0.902, 8.716, 22.047], [4.755, 7.377, 15.834], [5.426, 10.423, 11.264], [2.818, 6.098, 12.05], [0.202, 7.714, 15.721], [10.015, 8.985, 12.276], [9.085, 8.518, 16.081], [6.03, 4.99, 16.218], [8.025, 4.015, 15.9], [8.741, 8.536, 17.889], [6.168, 8.374, 18.536], [0.444, 5.87, 15.621], [2.649, 8.267, 15.905], [0.383, 5.308, 17.332], [4.908, 0.788, 15.732], [5.8, 8.748, 14.369], [9.188, 2.399, 16.905], [4.003, 4.769, 15.574], [6.812, 1.778, 18.203], [4.906, 6.348, 18.605], [1.035, 9.974, 12.568], [10.063, 3.687, 19.087], [3.206, 4.362, 17.574], [7.141, 2.934, 14.317]]}, "structure_after_r2SCAN": {"cell_angstrom": [10.5, 10.5, 29.0], "elements": "O O O Si O O Si Si O O O O O O Si O O Si Si O O O Si O O Si Si Si Si O O O Si Si O O O O O O O O O Si O Si O O O O O O Si Si Si O Si O Si O Si O O Si O Si Si O O O O O O O Hf Hf O O O Hf O O O Hf O Hf Hf O O O O Hf O Hf O O Hf O Hf O Hf O O Hf O Hf O O O O O O Hf O O O O Hf Hf Hf O O O O O Hf O Hf O O O Hf Hf Hf O O Hf O Hf O O O O O O O O O Ti O Dy O O Ti Dy O Ti Dy O Dy O O Ti O O O", "tags": "0101010001001100011110011111000000101000011100110011001110000000111100112121111221111222211111112111122221221222211122112221111212112112212211211111111111111111111111", "positions_angstrom": [[1.491, 1.993, 8.771], [2.454, 3.907, 10.372], [9.067, 2.102, 5.266], [6.737, 1.627, 13.116], [9.126, 8.83, 7.423], [4.832, 7.713, 12.55], [10.117, 4.784, 8.147], [3.852, 3.66, 6.434], [1.049, 8.034, 7.49], [5.702, 8.338, 9.575], [8.272, 7.332, 5.423], [5.706, 0.946, 7.992], [7.322, 2.164, 9.697], [0.313, 10.205, 8.678], [5.2, 6.271, 7.049], [8.322, 10.027, 5.228], [3.523, 3.583, 7.995], [0.592, 0.939, 9.637], [2.206, 4.573, 11.814], [0.61, 4.683, 12.083], [7.589, 8.46, 11.514], [2.605, 4.09, 5.522], [10.39, 8.672, 8.426], [1.268, 0.251, 10.953], [9.137, 6.382, 11.693], [8.447, 2.255, 10.874], [6.53, 9.277, 10.552], [9.734, 4.935, 11.277], [1.323, 4.971, 5.897], [8.034, 4.657, 5.619], [4.728, 7.453, 6.043], [4.507, 6.543, 8.496], [7.152, 0.854, 8.744], [3.943, 8.838, 6.339], [3.212, 8.057, 10.392], [4.949, 4.838, 6.345], [10.143, 4.889, 9.717], [9.481, 3.463, 7.443], [6.614, 1.457, 5.547], [8.233, 0.871, 7.525], [0.058, 4.29, 5.157], [7.554, 10.077, 9.604], [2.802, 3.646, 13.015], [4.197, 7.991, 9.119], [1.112, 4.947, 7.525], [1.286, 8.006, 5.877], [9.829, 1.749, 10.22], [3.882, 1.773, 10.026], [4.82, 10.1, 5.912], [6.773, 6.34, 7.31], [8.639, 3.762, 11.456], [9.872, 8.007, 9.814], [9.26, 3.594, 5.826], [5.319, 1.043, 6.402], [2.861, 2.803, 9.26], [3.333, 0.74, 12.425], [4.515, 1.145, 11.394], [9.29, 6.03, 7.508], [9.034, 8.709, 5.799], [0.013, 8.662, 5.149], [8.076, 6.075, 6.426], [2.578, 8.879, 5.489], [1.52, 6.485, 5.4], [8.101, 0.973, 5.902], [0.99, 0.507, 13.863], [3.379, 7.544, 11.943], [9.167, 7.953, 11.289], [2.296, 8.403, 12.856], [3.565, 8.89, 7.918], [4.25, 2.17, 6.006], [5.522, 2.194, 12.135], [8.001, 1.308, 12.106], [7.208, 4.809, 22.821], [2.494, 5.71, 14.993], [4.496, 5.046, 22.921], [4.59, 7.71, 19.287], [1.578, 9.653, 16.285], [3.485, 8.37, 17.794], [5.352, 3.022, 19.552], [4.613, 1.144, 22.96], [8.52, -0.305, 22.963], [7.73, 7.326, 15.263], [4.284, 0.69, 17.23], [8.896, 1.782, 18.788], [1.213, 1.218, 17.723], [7.278, 6.737, 22.135], [1.714, 3.002, 21.352], [5.575, 6.759, 23.354], [0.294, 2.927, 22.94], [6.235, -0.45, 19.514], [6.427, 9.794, 16.084], [6.598, 6.368, 16.861], [1.258, 9.441, 19.445], [1.552, 3.217, 17.584], [8.522, 0.84, 20.639], [3.175, 6.232, 19.986], [9.871, 8.517, 22.756], [9.777, 4.694, 14.622], [10.038, 8.516, 19.356], [10.627, 6.667, 19.445], [4.077, 4.55, 19.206], [8.337, 7.495, 23.528], [8.623, 5.619, 20.99], [9.486, 4.546, 22.515], [6.004, 1.393, 21.528], [2.518, -0.3, 18.038], [3.027, 1.553, 21.879], [5.207, 4.833, 21.106], [4.254, 2.113, 14.913], [2.642, 4.459, 22.358], [3.291, 9.936, 23.12], [8.796, 8.45, 21.046], [6.698, 3.315, 21.373], [4.079, 9.618, 14.867], [3.64, 8.739, 20.811], [8.005, 3.403, 19.792], [10.57, 6.206, 23.001], [4.486, 8.373, 22.59], [7.379, 9.689, 17.79], [5.183, 1.176, 18.981], [4.944, 3.094, 23.435], [5.804, 9.954, 23.081], [8.331, 2.733, 22.419], [1.475, 2.494, 15.518], [9.325, 9.807, 15.469], [9.448, 5.004, 19.177], [2.393, 3.417, 19.49], [9.698, 1.238, 22.297], [6.198, 0.247, 13.791], [0.519, -0.211, 22.908], [8.265, 5.32, 17.586], [2.594, 1.91, 13.887], [7.14, -0.447, 21.455], [0.276, 0.708, 15.909], [9.239, -0.224, 18.465], [3.19, 6.787, 22.816], [2.0, -0.343, 21.387], [3.418, 0.508, 19.659], [1.606, 6.264, 21.609], [6.111, 8.208, 21.187], [0.66, 1.272, 20.838], [0.373, 4.582, 20.972], [1.148, 8.233, 21.724], [5.01, 6.974, 15.545], [5.442, 10.323, 11.123], [2.91, 5.999, 11.917], [0.444, 7.304, 15.42], [10.074, 8.863, 12.284], [9.323, 8.076, 15.802], [6.259, 4.593, 16.017], [8.254, 3.661, 15.736], [8.978, 8.051, 17.601], [6.407, 7.972, 18.205], [0.681, 5.463, 15.359], [2.864, 7.875, 15.595], [0.634, 4.944, 17.083], [5.066, 0.427, 15.464], [6.064, 8.424, 14.163], [9.361, 1.968, 16.65], [4.278, 4.439, 15.289], [7.067, 1.311, 17.958], [5.183, 5.925, 18.322], [1.14, 9.801, 12.467], [10.324, 3.241, 18.77], [3.453, 3.986, 17.263], [7.155, 2.663, 14.231]]}, "notes_on_the_results": {"known_limit": "Where our DFT code holds a lanthanide's 4f shell in the core, it uses pslibrary's PAW files with an added f projector. That projector was set by agreement with VASP, so a repeat in VASP isn't wholly independent. "}, "run_times": ["melt and quench of 2 cells with the learned potential PET-MAD, 64 runs (166 atoms): 2,446 to 5,198 s each on 4 vCPUs (AMD EPYC, Intel Xeon).", "r²SCAN relaxation in our DFT code, 127 runs (166 atoms): 114 to 1,018 s each on 16 vCPUs (AMD EPYC, Intel Xeon).", "HSE06 single point in our DFT code, 4 runs (166 atoms): 541 to 1,932 s each on 16 vCPUs (AMD EPYC, Intel Xeon)."]}